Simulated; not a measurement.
{"formula": "CaLaCo2Ge4", "space_group": "Amm2", "property": "plasma frequency and Fermi velocity", "method": {"name": "r²SCAN", "program": "The DFT code and BoltzTraP2 26.3.1", "known_error": "In our tests on 28 metals, its plasma frequencies missed the measured ones by 13% in the median and were mostly too high, most of all in the magnets Fe and FeSn, at 1.7 and 2.6 times the measured."}, "notes": ["BoltzTraP2 interpolated the bands from 1514 irreducible k-points. The sums over the Fermi surface are at 300 K, without spin–orbit coupling, averaged over magnetic domains. The plasma frequency is Drude's, unscreened. All electrons are taken to have one mean free path λ, which isn't calculated. Correlations that make electrons heavier are left out.", "These are the figures of the magnetic order that is given, and can change much with that order.", "The remaining notes are on the crystal's structure and ground state.", "r²SCAN puts the magnetic metals Cr, Fe and Co too low in energy beside many of their compounds, so one that has been made can seem unstable, most of all where that element is among its competing phases."], "caution": "The crystal's structure or ground state is in some doubt; see the notes after the results.", "values": {"plasma_frequency_eV": 2.55, "rms_fermi_velocity_1e5_m_per_s": 2.87, "resistivity_times_mean_free_path_1e-16_ohm_m2": 23.9, "lowest_plasma_frequency_eV": 1.75, "highest_plasma_frequency_eV": 3.02, "resistivity_times_mean_free_path_along_best_axis_1e-16_ohm_m2": 18.0, "resistivity_times_mean_free_path_along_worst_axis_1e-16_ohm_m2": 41.1}, "structure": {"cell": {"a": 4.159, "b": 4.301, "c": 16.799}, "sites": [["Ca", "2a", 0, 0, 0], ["La", "2b", 0.5, 0, 0.2178], ["Co", "2a", 0, 0, 0.7882], ["Co", "2b", 0.5, 0, 0.4252], ["Ge", "2a", 0, 0, 0.3601], ["Ge", "2a", 0, 0, 0.6503], ["Ge", "2b", 0.5, 0, 0.5605], ["Ge", "2b", 0.5, 0, 0.8599]], "relaxed_in": "r²SCAN", "starting_structure": "a calculated one from the Open Quantum Materials Database"}, "ground_state": {"method": "r²SCAN", "program": "dft", "energy_above_hull_meV_per_atom": 34, "magnetic_order": "antiferromagnetic"}, "notes_on_the_results": {"notes": ["The plasma frequency is 3.02 eV along a, 2.70 along b and 1.75 along c, with a root mean square of 2.55. On their own k-mesh, these sums have 0.57 states per eV and atom at the Fermi level.", "The resistivity times λ is 18.0 × 10⁻¹⁶ Ω m² along a, 21.9 along b and 41.1 along c, with a harmonic mean of 23.9.", "The remaining notes are on the crystal's structure and ground state.", "Only some starts reach its moments, and DFT often gives such a metal moments that the real one lacks, so this one's may not be real."]}, "run_times": {"this_property": ["r²SCAN single point with band energies, 9 runs (16 atoms, 288 k-points, spin-polarised): from 94 s (bands at 77 k-points) to 4.0 min (bands at 320 k-points) on 16 vCPUs (AMD EPYC), summing to 27 min.", "BoltzTraP2, band interpolation and Boltzmann transport, 4 runs (16 atoms, 14 bands): from 4 s (77 irreducible k-points) to 13 s (1,514 irreducible k-points) on 4 vCPUs (AMD EPYC), summing to 27 s.", "Together these used 7.3 vCPU-hours."]}}